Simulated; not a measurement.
{"formula": "BaNiUS4", "space_group": "P-1", "property": "Bader charges", "method": {"name": "r²SCAN, with Bader's analysis of the density", "program": "our DFT code", "known_error": "In our tests on over 100 crystals, our DFT code's and VASP's mean charges of an element differed by 0.01 e in the median, and by about 0.3 e at most, in perchlorates, where our DFT code's match a calculation with all the electrons."}, "notes": ["Sites are numbered by element in the order of the structure's list, and are given only where an element's atoms differ by 0.05 e or more.", "A Bader charge is not an oxidation state: in a salt it's usually smaller, and in an alloy it also counts how the atoms share the space.", "Our own script averages the atoms' charges, and gives any maximum of the density on a bond between two like atoms of a non-metal or metalloid to those atoms.", "The values leave out spin–orbit coupling.", "The remaining notes are on the crystal's structure and ground state.", "A partly filled 5f shell has several states in r²SCAN, and a calculation can end in one that is up to 0.1 eV per atom above the lowest, with another gap and another ranking of the magnetic orders. An order of the 5f electrons can distort a crystal far more here than it really does: in our tests it strained a cubic one by 3.5%.", "The ground state's moments on uranium are the spins alone, without the orbital moments that spin–orbit coupling brings. The real moments on uranium, and their order, may be quite different, or they may vanish.", "r²SCAN puts the filled 5f levels of uranium too high and the empty ones too low, so the real gap may be much wider than r²SCAN's.", "The ground state's two gaps alone don't show whether spin–orbit coupling has inverted the bands.", "r²SCAN can choose the wrong magnetic order, or give one to a crystal that really has none."], "values": {"mean_charges_e": {"Ba": 1.51, "Ni": 0.61, "U": 2.13, "S": -1.06}, "charges_of_unlike_sites_e": {"S1": -1.05, "S2": -1.03, "S3": -1.14, "S4": -1.03}, "mean_basin_volumes_Å3": {"Ba": 26.7, "Ni": 11.8, "U": 19.1, "S": 26.6}}, "structure": {"cell": {"a": 6.289, "b": 6.503, "c": 8.532, "alpha": 88.52, "beta": 70.78, "gamma": 84.28}, "sites": [["Ba", "2i", 0.2502, 0.2485, 0.4369], ["Ni", "2i", 0.2254, 0.7423, 0.1796], ["U", "2i", 0.2339, 0.2104, 0.9377], ["S", "2i", 0.0059, 0.5026, 0.7978], ["S", "2i", 0.0336, 0.9858, 0.7742], ["S", "2i", 0.4222, 0.7469, 0.3515], ["S", "2i", 0.443, 0.7835, 0.9209]], "relaxed_in": "r²SCAN", "starting_structure": "a calculated one from the Alexandria database"}, "ground_state": {"method": "r²SCAN", "program": "our DFT code", "energy_above_hull_meV_per_atom": 59, "magnetic_order": "ferrimagnetic"}, "notes_on_the_results": {"notes": ["The remaining notes are on the crystal's structure and ground state.", "The crystal's relaxation began in space group P2_1/m with 14 atoms in the primitive cell, and didn't keep that symmetry."]}, "run_times": {"this_property": ["Our DFT code, r²SCAN single point with Bader charges (28 atoms, 144 k-points, spin-polarised): 22 min on 32 vCPUs (Intel Xeon)."]}}